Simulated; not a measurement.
{"formula": "DyCu4Au", "space_group": "F-43m", "property": "surface energy and work function", "of": {"face": "(1 1 0)", "termination": "half a plane of Cu, with DyCu2Au at 1.26 Å beneath it as cut"}, "method": {"name": "r²SCAN on a slab", "program": "our DFT code", "known_error": "In our r²SCAN tests, work functions were 0.2 eV too low on average and up to 0.7 (37 faces of 16 crystals), and five elements' mean surface energies within 21% of measurement; compounds' are untested."}, "notes": ["The surface stress is rough: in our test on one face of a metal, it went from 0.8 to 1.9 N/m with the mesh and the thickness.", "The cut leaves half of one plane on each side, and a face that ends in a whole plane can have very different values.", "The cut breaks 22.8 Cu–Au (2.92 Å), 17.1 Cu–Cu (2.47 Å), 17.1 Dy–Cu (2.92 Å) and 5.7 Dy–Au (3.05 Å) bonds per nm², for the two new faces together.", "The slab is bare and stoichiometric. A learned potential (PET-OMat) chose its cut and starting positions, from which r²SCAN relaxed it. A reconstruction may have been missed, and no other thickness was tried.", "The values leave out spin–orbit coupling.", "The remaining notes are on the crystal's structure and ground state.", "Dy is calculated as trivalent, with its 4f electrons held in the core, so their moment and levels are left out. Its PAW file is pslibrary's, regenerated with an added f projector that was set by agreement with VASP.", "The ground state's values with spin–orbit coupling are our DFT code's without it, plus the changes that VASP finds in r²SCAN, since our DFT code can't add it with our PAW files that hold 4f electrons in the core."], "values": {"surface_energy_J_per_m2": 1.66, "work_function_eV": 4.17, "tensile_surface_stress_averaged_over_directions_N_per_m": 1.3, "outer_atoms_move_out_from_slab_middle_A": {"Cu": -0.17}}, "structure": {"cell": {"a": 7.049}, "sites": [["Dy", "4a", 0, 0, 0], ["Cu", "16e", 0.6241, 0.6241, 0.6241], ["Au", "4c", 0.25, 0.25, 0.25]], "relaxed_in": "r²SCAN", "starting_structure": "a calculated one from the Open Quantum Materials Database", "slab": {"atoms": 30, "thickness_A": 12.5, "surface_cell": {"a": 4.98, "b": 7.05, "gamma": 90.0}}}, "ground_state": {"method": "r²SCAN", "program": "our DFT code", "energy_above_hull_meV_per_atom": 0, "magnetic_order_without_4f_moments": "none"}, "notes_on_the_results": {"notes": ["Another cut of this face gives 1.65 J/m², as the mean of its two sides."]}, "run_times": {"this_property": ["The learned potential PET-OMat, first guess at the structure, which DFT may not use (6 atoms): 11 s on 4 vCPUs (Intel Xeon).", "The learned potential PET-OMat, screening and relaxations of candidate slabs, 3 runs (at most 112 atoms): from 38 s (1 face) to 2.9 min (7 faces) on 16 vCPUs (AMD EPYC), summing to 4.5 min.", "Our DFT code, r²SCAN relaxation in a fixed cell, 7 runs (cell with vacuum): from 18 s (24 atoms, 64 k-points, 4 steps) to 96 s (48 atoms, 32 k-points, 4 steps) on 16 vCPUs (AMD EPYC), summing to 5.8 min.", "Our DFT code, r²SCAN single point, 9 runs: from 24 s (24 atoms, 121 k-points, cell with vacuum) to 90 s (48 atoms, 66 k-points, cell with vacuum) on 16 vCPUs, summing to 8.1 min.", "Our DFT code, r²SCAN single point, 3 runs (6 atoms): from 64 s (1,936 k-points) to 3.4 min (2,288 k-points) on 4 vCPUs (AMD EPYC), summing to 6.4 min.", "Together these used 5.3 vCPU-hours.", "These runs were for 7 cuts of its faces together."]}}